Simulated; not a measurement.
{"formula": "K2SCl6", "space_group": "Fm-3m", "property": "relaxed structure and formation energy", "method": {"name": "r²SCAN+rVV10", "program": "dft"}, "notes": ["The hull is built from a list of measured and predicted phases of these elements, in the same method. Most of those were relaxed by a learned potential and then loosely by DFT, which in a few left the potential's cell as it was.", "The formation energy is relative to bcc K, orthorhombic S₈ and Cl₂ molecules.", "Our list of phases has no other structure of this formula, so none was compared.", "The gap of a halide in r²SCAN+rVV10 is typically 25 to 35% too narrow, by our tests."], "values": {"formation_energy_eV_per_atom": -1.245, "energy_above_hull_meV_per_atom": 0, "cohesive_energy_eV_per_atom": 2.67, "band_gap_eV": 2.07, "gap_is_direct": false, "least_direct_gap_eV": 2.38, "density_g_per_cm3": 2.41, "volume_Å3_per_atom": 24.71, "magnetic_order": "none", "dimensions_of_bonding": 3, "is_polar": false, "nearest_neighbours_Å": {"S–Cl": 2.32, "K–Cl": 3.4}, "neighbours": {"K": "12 Cl at 3.40 Å [KCl₁₂ cuboctahedron]", "S": "6 Cl at 2.32 Å", "Cl": "1 S at 2.32 Å and 4 K at 3.40 Å"}, "lowest_mixture_of_other_formulas": [{"formula": "SCl4", "space_group": "C2/c", "share_of_atoms": 0.556, "formation_energy_eV_per_atom": -0.347, "structure_is_by_analogy": true}, {"formula": "KCl", "space_group": "Fm-3m", "share_of_atoms": 0.444, "formation_energy_eV_per_atom": -2.288, "structure_is_from": "the Materials Project"}], "energy_above_that_mixture_meV_per_atom": -36}, "structure": {"cell": {"a": 9.617}, "sites": [["K", "8c", 0.25, 0.25, 0.25], ["S", "4a", 0, 0, 0], ["Cl", "24e", 0.2413, 0, 0]], "relaxed_in": "r²SCAN+rVV10", "before_relaxation": {"source": "a calculated one, made by putting other elements into a structure from the Materials Project or the Crystallography Open Database and relaxing it with the learned potential PET-OMat", "space_group": "C2/m", "cell": {"a": 12.218, "b": 7.012, "c": 7.12, "beta": 125.14}, "sites": [["K", "4i", 0.2495, 0, 0.7487], ["S", "2a", 0, 0, 0], ["Cl", "4i", 0.2327, 0, 0.2636], ["Cl", "8j", 0.0167, 0.2352, 0.785]]}}, "notes_on_the_results": {"notes": ["DFT reaches this structure both by itself and after a learned potential has taken the relaxation's first steps. No distortion of lower symmetry was looked for, except any that an order of spins or orbitals brings, so the crystal may be unstable against one.", "The crystal's relaxation began in space group C2/m with 9 atoms in the primitive cell, and ended within 0.03 Å of the higher symmetry of space group Fm-3m.", "The relaxed crystal is itself among the listed phases, one built by analogy with a form of K₂TeCl₆.", "No moments survive from a start with parallel spins.", "The band gap is indirect, from W to L. The least direct gap lies at L."], "on_the_method": {"known_error": "On compounds with a large volume per atom in our tests, it missed measured formation enthalpies by 0.06 eV per atom and volumes by 1.7% on average. Its competing phases and elements may have used any of our builds. Put on one zero, their energies agreed within 0.13 meV per atom in nine of ten, but about one magnetic run in fifty ended in another state."}}, "run_times": {"relaxation_and_ground_state": ["r²SCAN+rVV10 single point, 2 runs (9 atoms, 48 k-points, spin-polarised): 13 to 14 s each on 4 vCPUs (Intel Xeon).", "r²SCAN+rVV10 relaxation, 2 runs (9 atoms): 7 s (192 k-points, 2 steps) and 9 s (48 k-points, 7 steps) on 16 vCPUs (Intel Xeon).", "r²SCAN+rVV10 relaxation (9 atoms, 3×3×3 k-mesh, 5 steps): 18 s on 4 vCPUs (Intel Xeon).", "r²SCAN+rVV10 single point with band energies (9 atoms, 48 k-points, bands at 70 k-points): 9 s on 16 vCPUs (Intel Xeon).", "r²SCAN+rVV10 single point with band energies (9 atoms, 48 k-points, bands at 47 k-points): 15 s on 4 vCPUs (Intel Xeon).", "Together these used 11 vCPU-minutes."]}}